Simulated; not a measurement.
{"formula": "Zn2FeAl3O8", "space_group": "R-3m", "property": "magnetic ground state among collinear orders", "method": {"name": "r²SCAN+U (U = 2.5 eV on Fe)", "program": "dft", "known_error": "On oxides and halides with a U in our tests, it told rightly whether a magnet has a net moment or is an antiferromagnet in 158 of 184, missed measured ordered moments by 0.3 μB on average, and gave an order to 10 of 11 that really have none. Its competing phases and elements may have used one too. Put on one zero, their energies agreed within 0.13 meV per atom in nine of ten, but about one magnetic run in fifty ended in another state."}, "notes": ["The moments are spins alone, and a site's is that within a sphere whose radius is about 0.4 of its atom's shortest bond.", "A label such as O2 counts that element's sites, in the structure's order.", "In our tests on oxides, the gap in r²SCAN with a U missed measured ones by 0.5 eV on average, and was about as often too wide as too narrow."], "caution": "Some of these results are doubtful; see the notes after them.", "values": {"magnetic_order": "antiferromagnetic", "kind_of_order_is_decided_in_this_method": true, "net_moment_μB_per_formula_unit": 0.0, "site_moments_μB": {"Fe": [4.0, -4.0], "O2": [0.09, -0.09]}, "list_of_orders": [{"order": "the ground state's order (spins opposed in none of the Fe–Fe pairs at 5.74 Å and all at 5.82 Å)", "energy_meV_per_magnetic_atom": -14.0}, {"order": "spins opposed in 2/3 of the Fe–Fe pairs at 5.74 Å and 2/3 at 5.82 Å", "energy_meV_per_magnetic_atom": -12.0}, {"order": "spins opposed in 2/3 of the Fe–Fe pairs at 5.74 Å and 1/3 at 5.82 Å", "energy_meV_per_magnetic_atom": -7.3}, {"order": "parallel spins", "energy_meV_per_magnetic_atom": 0}]}, "structure": {"cell": {"a": 5.745, "c": 14.334}, "sites": [["Zn", "6c", 0, 0, 0.3743], ["Fe", "3a", 0, 0, 0], ["Al", "9d", 0.5, 0, 0.5], ["O", "6c", 0, 0, 0.2364], ["O", "18h", 0.1516, 0.8484, 0.0927]], "relaxed_in": "r²SCAN+U (U = 2.5 eV on Fe)", "starting_structure": "a calculated one, made by putting other elements into a structure from the Materials Project or the Crystallography Open Database and relaxing it with the learned potential PET-OMat"}, "ground_state": {"method": "r²SCAN+U", "program": "dft", "energy_above_hull_meV_per_atom": 10}, "notes_on_the_results": {"notes": ["By their coarse meshes of k-points, the list's energies can be several meV off.", "Spins are parallel out to 5.74 Å, and opposed in all of the Fe–Fe pairs at 5.82 Å and in all at 8.18 Å. The spins form alternating (001) layers, 4.8 Å apart.", "This is the lowest state found from five collinear starts. The list's distances and energies, per Fe, are from rougher runs with fewer k-points, on the structure relaxed from parallel spins. With the full k-points, and relaxed only where that promised a gain, this state lies 13.9 meV per Fe below parallel spins. Relaxing this order promised next to no gain, so its structure is the one to which the parallel start relaxed. The list leaves out the state without moments, which lies at +2295."]}}